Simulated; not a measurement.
{"formula": "VIr", "space_group": "Cmmm", "property": "relaxed structure and ground state", "method": {"name": "rVV10", "program": "VASP 6.6.1", "in_general": "The crystal is relaxed with density functional theory in VASP, a plane-wave PAW code, using rVV10, a nonlocal van der Waals functional, with spin. DFT starts from a learned potential's guess (PET-MAD or PET-OMat) where that lies near the starting structure, and from the starting structure too where the guess goes far. A few collinear magnetic orders are tried wherever a moment survives, and the relaxation keeps the starting symmetry unless such an order lowers it. All this is at 0 K, for perfectly ordered crystals, without zero-point energy, spin–orbit coupling or a Hubbard U. VASP gives the energies, forces and stresses, and our own optimiser moves the atoms and the cell, with the stress corrected for the finite cutoff."}, "structure": {"cell": {"a": 5.867, "b": 6.806, "c": 2.833}, "sites": [["V", "4g", 0.2039, 0, 0], ["Ir", "4j", 0, 0.284, 0.5]], "relaxed_in": "rVV10", "starting_structure": "a measured one from the Crystallography Open Database", "before_relaxation": {"space_group": "Cmmm", "cell": {"a": 5.791, "b": 6.756, "c": 2.796}, "sites": [["V", "4g", 0.22, 0, 0], ["Ir", "4j", 0, 0.28, 0.5]]}}, "values": {"volume_Å3_per_atom": 14.14, "density_g_per_cm3": 14.28, "formation_energy_eV_per_atom": -0.512, "band_gap_eV": 0.0, "magnetic_order": "none"}, "measured": ["Measured at an unlisted temperature: a = 5.791 Å, b = 6.756 Å and c = 2.796 Å (Giessen and Grant, Acta Crystallographica 18, 1080, 1965; COD 2310206). The relaxed volume is 3.4% larger. In the measured cell, the relaxed fractional coordinates put every atom within 0.10 Å of its measured place."], "notes_on_the_results": {"notes": ["Relaxed VIr: space group Cmmm, 4 atoms in the primitive cell, 14.14 Å³ per atom, 14.28 g/cm³", "Neighbours: V has 3 V (1 at 2.39 and 2 at 2.83 Å) and 8 Ir at 2.68 Å. Ir has 8 V at 2.68 Å and 5 Ir (2 at 2.83, 1 at 2.94 and 2 at 2.97 Å).", "Formation energy: −0.512 eV per atom, from bcc V (space group Im-3m) and fcc Ir (space group Fm-3m).", "Magnetism: no moments. No lower state came from starting with parallel or opposed spins.", "Band gap (rVV10): none, so it is a metal. The density of states at the Fermi level, averaged over about 0.1 eV, is 0.67 per eV per atom."]}, "run_times": {"this_calculation": ["VASP, rVV10 single point, 12 runs (light settings): from 20 s (4 atoms, 80 k-points, spin-polarised) to 1.9 min (4 atoms, 448 k-points, spin-polarised) on 16 vCPUs, summing to 13 min.", "The learned potential PET-OMat, finite-difference Hessian to precondition DFT's relaxation, 2 runs (4 atoms): 10 to 12 s each on 4 vCPUs (AMD EPYC).", "VASP, rVV10 relaxation, 2 runs (4 atoms): 2.3 min (350 k-points, 3 steps) and 8.8 min (1,944 k-points, 4 steps) on 16 vCPUs.", "VASP, rVV10 single point with band energies (4 atoms, 784 k-points, bands at 347 k-points): 69 s on 16 vCPUs (AMD EPYC).", "Together these used 6.7 vCPU-hours."]}}